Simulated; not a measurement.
{"formula": "K2LuIrO6", "space_group": "Fm-3m", "property": "optical response and colour of a metal", "method": {"name": "r²SCAN", "program": "dft", "known_error": "In our tests on 21 metals, its reflectance near 633 nm missed the measured one by 4 percentage points in the median, but by 19 to 28 in copper, TiN and AuAl₂, and in an earlier test by 38 in VN."}, "notes": ["The spectrum is that of independent particles, without local fields or spin–orbit coupling. The free electrons' damping isn't calculated, but taken as 0.1 eV. The transitions between bands are smeared by 0.1 eV, and their lifetimes, which would smooth peaks and dips, are left out.", "A reflectance is a flat surface's at normal incidence, and the colour is that of its mirror reflection in daylight. They and ε are means over polarisations. The film is free-standing and has that mean ε, and the sunlight is AM1.5G. The sphere is far smaller than the wavelength, and a value for a range is a mean over photon energy.", "These are the figures of the magnetic order that is given, and can change much with that order. The plasma energy and colour can be far off if the moments are false. Its magnetic order, with its orbitals, has less symmetry than the structure, and so adds to any difference between polarisations. Domains, or warmth, would average that part out.", "The lowest plasmon is taken as the first energy at which ε₁ rises through zero with an ε₂ under 2, or under 5 if that zero is sharp. The strongest peak of energy loss can lie far higher.", "The remaining notes are on the crystal's structure and ground state.", "Without a U, r²SCAN can turn an insulating oxide or halide with moments into a metal.", "The magnetic orders were compared without spin–orbit coupling, which is strong on Ir, and can change which is lowest.", "r²SCAN can give a metal moments that are too large, or that the real one lacks, and can choose the wrong order."], "values": {"unscreened_plasma_energy_of_free_electrons_eV": 1.63, "polarisation_of_plasmon_and_onset": "in the direction in which the crystal conducts best", "lowest_plasmon_eV": 0.56, "interband_onset_eV": null, "width_of_clear_window_above_plasmon_eV": 0.0, "reflectance_percent": {"450 nm": 47, "550 nm": 39, "633 nm": 37, "650 nm": 38}, "permittivity_at_633_nm": {"ε1": 3.4, "ε2": 10}, "interband_ε2": {"0.5 eV": 1.7, "0.75 eV": 27, "1 eV": 4.3, "1.25 eV": 1.1, "1.5 eV": 1.7, "2 eV": 10, "3 eV": 1.3, "5 eV": 0.21}, "colour_CIELAB": {"L*": 69, "a*": 2, "b*": -7, "C*": 7}, "sunlight_absorbed_by_an_opaque_piece_percent": 65, "daylight_through_a_10_nm_film_percent": 46, "width_of_hyperbolic_range_eV": null, "absorption_of_a_small_sphere_in_water_um2_per_um3": {"400 to 700 nm": 37, "700 to 1350 nm": 7.9}, "mean_interband_ε2_from_800_to_2500_nm": 7.2}, "structure": {"cell": {"a": 8.145}, "sites": [["K", "8c", 0.25, 0.25, 0.25], ["Lu", "4a", 0, 0, 0], ["Ir", "4b", 0.5, 0.5, 0.5], ["O", "24e", 0.2675, 0, 0]], "relaxed_in": "r²SCAN", "starting_structure": "a guess, made by putting other elements into another crystal's structure, and relaxing or resizing it with learned potentials"}, "ground_state": {"method": "r²SCAN", "program": "dft", "energy_above_hull_meV_per_atom": 7, "magnetic_order": "antiferromagnetic"}, "notes_on_the_results": {"notes": ["The free electrons' plasma energy is 1.63 eV (1.9 at 45° from b, 1.9 at 35° from a and 1.0 at 55° from c). The plasmon is given for light polarised in the direction in which the crystal conducts best. With the transitions between bands, the lowest plasmon lies at 0.56 eV, where that polarisation's ε₁ rises through zero and ε₂, with the free electrons' part, is 4.3. With such a loss a zero counts only if its width is under a fifth of its energy, and this one's width is 0.10 eV, which depends on the assumed damping.", "Up to 8 eV, the mean ε₂ of the transitions between bands has local peaks of 27 at 0.8 eV, 11 at 1.9 eV, 0.75 at 4.6 eV and 4.4 at 6.3 eV. For light polarised in the direction in which the crystal conducts best, the ε₂ of the transitions between bands is already over 1 at 0.3 eV, the lowest energy that is looked at, so no onset is given. But it falls under 1 higher up. Counting only energies below 5 eV, it stays there longest from 3.22 eV, and that stretch ends at 5.46 eV. It is over 1 at the plasmon, so no clear window, in which it would stay under 1, opens there.", "At 633 nm, depending on the polarisation, the reflectance runs from 30 to 40%, a contrast of 10 points.", "Between 0.5 and 5 eV, a small sphere of it in water absorbs with its most prominent peak at 2.83 eV, where its cross-section for each volume is 91 μm² per μm³ and ε is −2.6 + 2.2i for the polarisation that absorbs most. The sphere's plasmon needs ε₁ near −3.5 and a small ε₂.", "From 0.3 eV, the lowest energy that is looked at, to 0.51 eV the crystal is hyperbolic: ε₁ is negative for one polarisation and positive for another, and in both larger in size than ε₂. The loss matters least at 0.36 eV, where ε is −25 + 10i at 38° from c and 14 + 2.8i at 55° from c. Its upper end is set by the negative ε₁, and just beyond it ε is −3.5 + 4.1i at 35° from c.", "The order of its spins splits polarisations that the structure makes alike, so its contrast between polarisations and any hyperbolic range may owe something to that order, and aren't given as values."]}, "run_times": {"this_property": ["r²SCAN single point with independent-particle optics (20 atoms, 392 k-points, 201 bands, k·p interpolation between the k-points, spin-polarised): 1.7 min on 16 vCPUs (Intel Xeon)."]}}